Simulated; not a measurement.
{"step": "H in the O vacancy + H on a nearby anion → the vacancy + H₂, in a cell of charge +2", "site": "a vacancy of O", "place": "1.2 Å into the amorphous Al₂O₃ from interface 1, amorphous Al₂O₃ under amorphous SiO₂", "stack": "amorphous Al₂O₃ on amorphous SiO₂", "series": ["the reactions of one O vacancy (at O118, a vacancy of O) in a stack of amorphous Al₂O₃ on amorphous SiO₂, by the reagent", "the step H in the O vacancy + H on a nearby anion → the vacancy + H₂, in a cell of charge +2, at the O vacancy of amorphous Al₂O₃ in a stack of amorphous Al₂O₃ on amorphous SiO₂, by its depth at interface 1, amorphous Al₂O₃ under amorphous SiO₂"], "model": "The clean cell has 235 atoms and is 11.0 × 11.0 Å in the plane. It repeats 11 Å of amorphous Al₂O₃ and 13 Å of amorphous SiO₂, with no vacuum. The periodic stack has 11 Å of amorphous Al₂O₃ and 13 Å of amorphous SiO₂, with two abrupt interfaces and no hydrogen. Both glasses were melted and quenched together, with walls to keep their cations from mixing, on the learned potential NEP89, and then annealed on the learned potential PET-MAD, while a restraint kept the layers from polarising along the normal. This one was chosen from 8 that r²SCAN relaxed, by their energies, gaps, built-in fields and odd coordinations. r²SCAN aged it by keeping whichever of 140 local disturbances lowered it, and relaxed its atoms and its period at a fixed area. It is one model of many possible local structures.", "method": "Plane-wave PAW DFT in our DFT code, with waves that fade out about a cutoff of 510 eV and end at 561, the one k-point (¼, ¼, ¼) and 0.01 eV of Gaussian smearing. A model of springs sketched routes for this step, with its possible partners and the sides from which they meet. A learned potential followed those, and proposed 4 routes. The meta-GGA r²SCAN took a single point at each one's top, and relaxed the ends of the lowest 3, with all atoms free in a fixed lattice. It ran a climbing-image nudged elastic band of five inner images on 2 of them, and the one with about the lowest top is given, with a preference for the named bonds and for low ends. The screened hybrid HSE06 then relaxed that route's ends and band again. The values in the double range-separated hybrid HISS are single points on HSE06's structures. A charge's periodic images are removed by this study's own solution of Komsa and Pasquarello's model for layered dielectrics. A band edge is the bulk's in the same functional, lined up by the potential in its layer. Every functional's start, top and end were solved with a search for lower electronic states. This is one step at one site of one model, and another mechanism can be lower. The energies have no vibrations, tunnelling or temperature.", "known_errors": "Against 10 measured activation energies of H₂'s reaction with dangling bonds and of the H's loss, with zero-point terms, HSE06 was 0.35 eV off on average (16% of their size). That missed our marks, but beat predicting no change between like cases. The others' mean misses were: HISS 0.36 eV (17%), r²SCAN 0.39 eV (18%). At the Si and Ge of a channel, its barriers counted from H₂ in the gas were on average 0.33 eV too low (21%), and its energies to free an H atom 0.48 eV too high (18%). Some of the measured barriers count from H₂ dissolved in the oxide, which could move that first error by 0.1 eV (6%) either way. Those are all in Si, SiGe, SiC or SiO₂, and no other material's, passivant's or step's energy was checked. In 162 cases drawn at random, a wider search from another seed found a top over 0.1 eV lower in r²SCAN for 11, by up to 1.05 eV (65% of its barrier). In 124 cases, VASP's r²SCAN barrier on the same structures differed by 0.01 eV on average (0.9%).", "notes": ["In HSE06 the path passes a well of at least 0.42 eV, so it is more than one step, and only one of its tops was climbed.", "In r²SCAN the program warned that an end may lie above its minimum, which would make the barrier from it too low.", "In r²SCAN the path passes a well of at least 0.36 eV, so it is more than one step, and only one of its tops was climbed.", "In r²SCAN another route's start, with the reactants placed otherwise, lies 0.66 eV under this one's, so the barrier from there is that much higher."], "conventions": "The reaction energy is the end's less the start's. Each is this route's own local minimum, with the reactants or the products side by side, and their lowest form can lie well under it. Atoms keep their numbers in the clean stack, but for added ones and the site's own H, which follow those, and z runs across the layers. Each near atom is given in one periodic image, so a bond may cross the cell's edge. An IAO charge is an atom's charge in our DFT code's intrinsic atomic orbitals. This thin cell's gap is wider than the bulk's, so it can hold a carrier on atoms that it would leave in a thick layer.", "bonds_in_HSE06": {"broken": ["Al11–H236", "O125–H237"], "formed": ["Al11–O128", "H236–H237"]}, "barrier_eV": {"HSE06": 0.58, "HISS": 0.59, "r²SCAN": 0.53}, "reverse_barrier_eV": {"HSE06": 0.5, "HISS": 0.53, "r²SCAN": 0.52}, "reaction_energy_eV": {"HSE06": 0.09, "HISS": 0.07, "r²SCAN": 0.0}, "agreement_of_the_functionals": {"spread_of_the_barrier": "0.06 eV, or 10% of HSE06's barrier", "all_give_the_reaction_energy_one_sign": false}, "paths": {"HSE06": {"distance_along_it_angstrom": [0.0, 1.08, 2.27, 3.53, 4.72, 4.77, 6.03], "uncorrected_energy_eV": [0.0, 0.55, 0.26, 0.08, 0.5, 0.49, 0.07], "lengths_angstrom": {"Al8–H236": [2.99, 3.11, 3.29, 3.49, 3.7, 3.69, 3.45], "Al11–O128": [3.38, 3.08, 2.01, 1.94, 2.7, 2.67, 1.94], "Al11–H236": [1.7, 1.78, 2.5, 3.15, 2.99, 3.03, 3.11], "Al22–H236": [1.89, 2.29, 2.17, 1.93, 1.94, 1.93, 1.92], "O125–H237": [0.99, 1.51, 1.96, 1.96, 2.04, 2.03, 1.94], "H236–H237": [1.31, 0.84, 0.76, 0.77, 0.77, 0.77, 0.77]}}, "r²SCAN": {"distance_along_it_angstrom": [0.0, 1.1, 2.36, 3.92, 5.47, 6.32, 7.74], "uncorrected_energy_eV": [0.0, 0.5, 0.1, 0.15, 0.14, 0.46, 0.02], "lengths_angstrom": {"Al8–H236": [2.98, 3.12, 3.25, 3.63, 3.79, 3.68, 3.43], "Al11–O128": [3.38, 3.06, 1.95, 2.1, 3.56, 2.91, 1.94], "Al11–H236": [1.71, 1.8, 2.66, 3.26, 2.54, 2.83, 3.05], "Al22–H236": [1.89, 2.25, 2.02, 1.93, 1.97, 1.95, 1.93], "O125–H237": [1.0, 1.55, 1.94, 2.05, 1.97, 2.01, 1.94], "H236–H237": [1.29, 0.83, 0.77, 0.77, 0.77, 0.77, 0.77]}}}, "hydrogen's_vibrations_in_r²SCAN": {"moving_atoms_with_all_others_held": ["H236", "H237"], "harmonic_modes_per_cm": {"start": [616, 821, 1292, 1334, 1604, 2906], "top": [253, 427, 943, 1135, 1588, 3081], "end": [418, 516, 610, 823, 1257, 3936]}, "note": "The top's unstable mode needs atoms that are held here, so it isn't among these, and the top's zero-point term keeps a mode too many.", "zero_point_energy_to_add_eV": {"barrier": {"H": -0.071, "D": -0.05}, "reverse_barrier": {"H": -0.008, "D": -0.006}, "reaction_energy": {"H": -0.063, "D": -0.044}}}, "rates": {"about": "Estimates as (kT/h) exp(−barrier/kT), with any zero-point term above, and with no entropy or tunnelling. They are for atoms that already lie as at that end, so the supply of a reactant isn't in them. A barrier under 0.15 eV has none, nor has a path with no top between its ends, or an end that is held or that lies over a dip. The isotope ratio is from the harmonic partition functions of the modes above. An error of 0.1 eV is a factor of 18 at 125 °C, and of 6 at 400 °C.", "forward at 125 °C": {"log10_per_second": {"HSE06": 6.5, "HISS": 6.3, "r²SCAN": 7.1}, "spread_in_decades": 0.8, "rate_over_that_with_D_for_every_moving_H": 1.4}, "forward at 400 °C": {"log10_per_second": {"HSE06": 9.3, "HISS": 9.3, "r²SCAN": 9.7}, "spread_in_decades": 0.4, "rate_over_that_with_D_for_every_moving_H": 1.1}, "reverse at 125 °C": {"log10_per_second": {"HSE06": 6.7, "HISS": 6.3, "r²SCAN": 6.4}, "spread_in_decades": 0.4, "rate_over_that_with_D_for_every_moving_H": 1.1}, "reverse at 400 °C": {"log10_per_second": {"HSE06": 9.5, "HISS": 9.2, "r²SCAN": 9.3}, "spread_in_decades": 0.3, "rate_over_that_with_D_for_every_moving_H": 1.1}}, "electrons_in_HSE06": {"gap of amorphous Al₂O₃, eV": 5.44, "start": {"iao_charges": {"H236": -0.28, "H237": 0.32, "Al11": 1.31, "Al22": 1.27, "Al8": 1.35, "O125": -0.79}, "localised orbitals over the valence edge of amorphous Al₂O₃": [{"eV": 6.26, "spin": "both", "filling": 0.0, "largest_shares": {"Al22": 0.1, "H236": 0.1, "Al11": 0.06, "O129": 0.04}}]}, "top": {"iao_charges": {"H236": -0.06, "H237": 0.14, "Al11": 1.37, "Al22": 1.35, "Al8": 1.33, "O125": -0.92}, "localised orbitals over the valence edge of amorphous Al₂O₃": [{"eV": 5.65, "spin": "both", "filling": 0.0, "largest_shares": {"Al22": 0.08, "Al47": 0.06, "H236": 0.04, "O129": 0.04}}]}, "end": {"iao_charges": {"H236": 0.07, "H237": 0.04, "Al11": 1.39, "Al22": 1.32, "Al8": 1.32, "O125": -0.95}, "localised orbitals over the valence edge of amorphous Al₂O₃": [{"eV": -1.22, "spin": "both", "filling": 1.0, "largest_shares": {"O125": 0.26, "O121": 0.05}}, {"eV": -1.03, "spin": "both", "filling": 1.0, "largest_shares": {"O125": 0.53}}]}}, "ends_in_HSE06": {"start": [{"atom": "H236", "bonds_angstrom": {"Al11": 1.704, "Al22": 1.894}, "bond_angles_degrees": [157.9]}, {"atom": "H237", "bonds_angstrom": {"O125": 0.99}}, {"atom": "Al11", "bonds_angstrom": {"O57": 1.669, "H236": 1.704, "O60": 1.757, "O64": 1.779}, "bond_angles_degrees": [95.8, 96.9, 107.3, 109.2, 118.0, 126.9]}, {"atom": "Al22", "bonds_angstrom": {"O121": 1.738, "O219": 1.838, "H236": 1.894, "O77": 1.932, "O129": 1.936}}, {"atom": "Al8", "bonds_angstrom": {"O178": 1.831, "O207": 1.836, "O125": 1.862, "O77": 1.879, "O116": 1.935}}, {"atom": "O125", "bonds_angstrom": {"H237": 0.99, "Al8": 1.862, "Al32": 2.004}, "bond_angles_degrees": [87.2, 91.9, 169.1]}], "end": [{"atom": "H236", "bonds_angstrom": {"H237": 0.771, "Al22": 1.923}, "bond_angles_degrees": [80.8]}, {"atom": "H237", "bonds_angstrom": {"H236": 0.771}}, {"atom": "Al11", "bonds_angstrom": {"O57": 1.678, "O60": 1.778, "O64": 1.78, "O128": 1.936}, "bond_angles_degrees": [94.1, 94.8, 113.9, 117.4, 119.0, 119.4]}, {"atom": "Al22", "bonds_angstrom": {"O121": 1.732, "O219": 1.815, "O77": 1.836, "O129": 1.873, "H236": 1.923}}, {"atom": "Al8", "bonds_angstrom": {"O125": 1.736, "O207": 1.838, "O178": 1.872, "O77": 1.925, "O116": 2.017}}, {"atom": "O125", "bonds_angstrom": {"Al8": 1.736, "Al32": 1.771}, "bond_angles_degrees": [168.4]}]}, "near_atoms_in_HSE06_angstrom": {"start": {"H237": [0.5, -0.17, -0.49], "H236": [-0.44, -0.25, 0.42], "O125": [1.23, -0.06, -1.15], "Al11": [-0.95, 1.36, 0.19], "O60": [-1.11, 1.25, -1.55], "Al32": [-0.2, 0.01, -2.56], "Al8": [2.53, -0.48, 0.12], "Al22": [-0.13, -1.88, 1.33], "O64": [0.47, 2.43, 0.22], "O121": [-0.54, -0.89, 2.69], "O77": [1.75, -1.48, 1.5], "O207": [2.59, 1.1, 1.04], "O129": [0.45, -2.98, -0.16], "O57": [-2.17, 1.65, 1.3], "O54": [-2.48, -1.59, 0.92], "Si149": [1.48, 2.19, 1.55], "O85": [0.49, 1.56, 2.62], "O179": [-0.09, -1.75, -2.67], "Si150": [0.2, 0.23, 3.55], "Al47": [0.87, -3.0, -1.92], "Al2": [-3.31, -1.58, -0.63], "O116": [3.13, -1.78, -1.18], "O112": [-2.29, -2.64, -1.58], "Al31": [1.05, 3.6, -1.07], "O223": [0.57, 0.79, -3.96], "O219": [-0.53, -3.47, 2.16], "Si148": [2.25, -1.65, 3.12], "O178": [4.32, -0.4, 0.46], "Al9": [3.14, -1.59, -2.97], "Al50": [0.22, -4.54, 0.78], "Al4": [4.46, 1.31, 1.25], "O96": [-3.75, 2.49, -1.62], "Al52": [4.64, -1.97, -0.23], "O128": [-2.86, 4.12, 0.54]}, "top, those over 0.1 Å from the start": {"H237": [0.0, 0.0, 0.0], "H236": [-0.6, -0.03, 0.58], "O125": [1.09, -0.05, -1.03], "Al11": [-1.03, 1.64, 0.14], "O60": [-1.15, 1.36, -1.56], "Al32": [-0.12, 0.03, -2.41], "Al8": [2.44, -0.43, 0.06], "Al22": [0.09, -2.05, 1.42], "O64": [0.46, 2.53, 0.24], "O121": [-0.47, -0.87, 2.55], "O77": [1.85, -1.51, 1.53]}, "end, those over 0.1 Å from the start": {"H237": [-0.33, -0.64, -0.06], "H236": [-1.01, -0.75, 0.28], "O125": [1.18, 0.03, -1.08], "Al11": [-1.36, 2.34, 0.12], "O60": [-1.22, 1.49, -1.44], "Al32": [-0.09, 0.12, -2.3], "Al8": [2.42, -0.41, 0.07], "Al22": [0.06, -1.96, 1.32], "O64": [0.38, 2.63, 0.26], "O121": [-0.5, -0.84, 2.52], "O129": [0.57, -2.99, -0.16], "O57": [-2.13, 1.57, 1.4], "O54": [-2.7, -1.57, 0.89], "O85": [0.5, 1.64, 2.7], "O179": [-0.03, -1.68, -2.62], "Al47": [0.96, -2.95, -1.92], "Al2": [-3.4, -1.56, -0.68], "O223": [0.57, 0.84, -3.86], "Al50": [0.31, -4.54, 0.7], "O128": [-2.44, 3.95, 0.22]}}, "other_routes_in_r²SCAN": ["Its top lies 0.13 eV over the given one's."], "run_times": ["r²SCAN relaxation in our DFT code (235 atoms): 40 s on 16 vCPUs (AMD EPYC).", "r²SCAN single point with a search for lower states in our DFT code, 4 runs (235 to 236 atoms): 67 to 115 s each on 16 vCPUs (AMD EPYC, Intel Xeon).", "sketches of the reaction's routes from a model of springs: 5 s on 2 vCPUs (Intel Xeon).", "searches for saddles and their ends with a learned potential, and not DFT (236 atoms): 36 s on one shared H100.", "r²SCAN single point in our DFT code, 4 runs (236 atoms): 32 to 92 s each on 16 vCPUs (AMD EPYC, Intel Xeon).", "r²SCAN relaxation of a reaction's end in our DFT code, 6 runs (236 atoms): 91 to 195 s each on 16 vCPUs (AMD EPYC, AMD EPYC 9755, Intel Xeon, Intel Xeon 6975P-C).", "r²SCAN elastic band in our DFT code, 2 runs (236 atoms): 841 to 1,032 s each on 16 vCPUs (AMD EPYC, Intel Xeon).", "HSE06 relaxation in our DFT code (235 atoms): 16 s on one H200.", "HSE06 single point with a search for lower states in our DFT code (235 atoms): 25 s on one H200.", "HSE06 relaxation of a reaction's end in our DFT code, 2 runs (236 atoms): 201 to 348 s each on 16 vCPUs (AMD EPYC, Intel Xeon).", "HSE06 elastic band in our DFT code (236 atoms): 3,336 s on 16 vCPUs (AMD EPYC).", "HSE06 single point with a search for lower states in our DFT code, 3 runs (236 atoms): 1,500 to 2,079 s each on 16 vCPUs (Intel Xeon).", "HISS single point with a search for lower states in our DFT code, 3 runs (236 atoms): 1,043 to 1,460 s each on 16 vCPUs (AMD EPYC, Intel Xeon).", "HISS single point with a search for lower states in our DFT code (235 atoms): 36 s on one H200.", "r²SCAN displacements of hydrogen in our DFT code, 3 runs (236 atoms): 164 to 391 s each on 16 vCPUs (AMD EPYC, Intel Xeon)."]}